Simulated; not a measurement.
{"formula": "Sc4AuInC2", "space_group": "P-6m2", "property": "optical response and colour of a metal", "method": {"name": "r²SCAN", "program": "dft", "known_error": "In our tests on 21 metals, its reflectance near 633 nm missed the measured one by 4 percentage points in the median, but by 19 to 28 in copper, TiN and AuAl₂, and in an earlier test by 38 in VN."}, "notes": ["The spectrum is that of independent particles, without local fields or spin–orbit coupling. The free electrons' damping isn't calculated, but taken as 0.1 eV. The transitions between bands are smeared by 0.1 eV, and their lifetimes, which would smooth peaks and dips, are left out.", "A reflectance is a flat surface's at normal incidence, and the colour is that of its mirror reflection in daylight. They and ε are means over polarisations. The film is free-standing and has that mean ε, and the sunlight is AM1.5G. The sphere is far smaller than the wavelength, and a value for a range is a mean over photon energy.", "These are the figures of the magnetic order that is given, and can change much with that order. The plasma energy and colour can be far off if the moments are false.", "The lowest plasmon is taken as the first energy at which ε₁ rises through zero with an ε₂ under 2, or under 5 if that zero is sharp. The strongest peak of energy loss can lie far higher. Over 8 eV ε₁ often grazes zero, so the plasmon can be many eV wide, and another zero could have counted. Its energy hasn't been tested against measurement."], "caution": "The crystal's structure or ground state is in some doubt; see the notes after the results.", "values": {"unscreened_plasma_energy_of_free_electrons_eV": 3.34, "least_unscreened_plasma_energy_over_polarisations_eV": 0.94, "polarisation_of_plasmon_and_onset": "across c", "lowest_plasmon_eV": 12.68, "interband_onset_eV": null, "reflectance_percent": {"450 nm": 47, "550 nm": 50, "633 nm": 45, "650 nm": 44}, "permittivity_at_633_nm": {"ε1": 7.6, "ε2": 15}, "interband_ε2": {"0.5 eV": 38, "0.75 eV": 30, "1 eV": 18, "1.25 eV": 13, "1.5 eV": 11, "2 eV": 16, "3 eV": 9.8, "5 eV": 6.3}, "colour_CIELAB": {"L*": 76, "a*": -5, "b*": 3, "C*": 5}, "sunlight_absorbed_by_an_opaque_piece_percent": 50, "daylight_through_a_10_nm_film_percent": 26, "width_of_hyperbolic_range_eV": 0.0, "absorption_of_a_small_sphere_in_water_um2_per_um3": {"400 to 700 nm": 17, "700 to 1350 nm": 7.4}, "mean_interband_ε2_from_800_to_2500_nm": 21}, "structure": {"cell": {"a": 3.375, "c": 14.304}, "sites": [["Sc", "2g", 0, 0, 0.3213], ["Sc", "2h", "1/3", "2/3", 0.1517], ["Au", "1a", 0, 0, 0], ["In", "1d", "1/3", "2/3", 0.5], ["C", "2i", "2/3", "1/3", 0.2346]], "relaxed_in": "r²SCAN", "starting_structure": "a calculated one from the Open Quantum Materials Database"}, "ground_state": {"method": "r²SCAN", "program": "dft", "energy_above_hull_meV_per_atom": 61, "magnetic_order": "ferromagnetic", "kind_of_order_is_decided_in_this_method": false}, "notes_on_the_results": {"notes": ["The free electrons' plasma energy is 3.34 eV (4.0 across c and 0.9 along c). The plasmon is given for light polarised across c, where the crystal conducts best. That polarisation's ε₁ first rises through zero at 1.43 eV, but with an ε₂ of 12 that is too damped to count as a plasmon. The lowest zero that is sharp, or has little loss, is the plasmon at 12.68 eV.", "Up to 8 eV, the mean ε₂ of the transitions between bands has local peaks of 17 at 2.3 eV and 9.3 at 6.0 eV. For light polarised across c, the ε₂ of the transitions between bands is already over 1 at 0.3 eV, the lowest energy that is looked at, so no onset is given. A clear window, in which it stays under 1 just above the plasmon, is looked for only where the plasmon lies under 5 eV.", "At 633 nm, depending on the polarisation, it reflects 48% across c and 40% along c, a contrast of 8 points.", "Between 0.5 and 5 eV, a small sphere of it in water absorbs with its most prominent peak at 4.72 eV, where its cross-section for each volume is 70 μm² per μm³ and ε is −1.4 + 5.3i for the polarisation that absorbs most. The sphere's plasmon needs ε₁ near −3.5 and a small ε₂.", "From 0.3 eV, the lowest energy that is looked at, to 1.43 eV, ε₁ is negative for one polarisation and positive for another, and that is the widest of several such stretches. But to count as hyperbolic it has to be larger in size than ε₂ in both, and no such range is 0.05 eV wide. Within that stretch it comes nearest at 1.04 eV, where ε is −14 + 18i across c and 12 + 14i along c.", "The remaining notes are on the crystal's structure and ground state.", "The magnetic order is undecided, since a rougher run with opposed spins, which are slight within the atomic spheres, ended near or below parallel spins and wasn't followed up. DFT often gives a metal weak moments that the real one lacks, so this one's may not be real."]}, "run_times": {"this_property": ["r²SCAN single point with independent-particle optics (8 atoms, 900 k-points, 106 bands, k·p interpolation between the k-points, spin-polarised): 3.1 min on 4 vCPUs (AMD EPYC)."]}}